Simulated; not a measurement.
{"formula": "Pr3Tl5", "space_group": "Cmcm", "property": "surface energy and work function", "of": {"face": "(0 0 1)", "terminations": ["Tl, with 2 Pr at 0.48 Å beneath it as cut", "PrTl3, with Tl at 2.20 Å beneath it as cut"]}, "method": {"name": "r²SCAN on a slab", "program": "our DFT code", "known_error": "In our r²SCAN tests, work functions were 0.2 eV too low on average and up to 0.7 (37 faces of 16 crystals), and five elements' mean surface energies within 21% of measurement; compounds' are untested."}, "notes": ["The surface stress is rough: in our test on one face of a metal, it went from 0.8 to 1.9 N/m with the mesh and the thickness.", "The cut breaks 18.4 Pr–Tl (3.20 to 3.64 Å) and 6.9 Tl–Tl (3.13 to 3.32 Å) bonds per nm², for the two new faces together.", "The slab's two sides differ, so its energy and stress are their means, and any pair of numbers is in the order of the terminations.", "The slab is bare and stoichiometric. A learned potential (PET-OMat) chose its cut and starting positions, from which r²SCAN relaxed it, with its middle held. A reconstruction may have been missed, and no other thickness was tried.", "The values leave out spin–orbit coupling.", "The remaining notes are on the crystal's structure and ground state.", "Pr is calculated as trivalent, with its 4f electrons held in the core, so their moment and levels are left out. Its PAW file is pslibrary's, regenerated with an added f projector that was set by agreement with VASP.", "The ground state's values with spin–orbit coupling are our DFT code's without it, plus the changes that VASP finds in r²SCAN, since our DFT code can't add it with our PAW files that hold 4f electrons in the core."], "structure": {"cell": {"a": 10.343, "b": 8.395, "c": 10.699}, "sites": [["Pr", "4c", 0, 0.1284, 0.25], ["Pr", "8e", 0.2971, 0, 0], ["Tl", "4c", 0, 0.5112, 0.25], ["Tl", "8f", 0, 0.1923, 0.5444], ["Tl", "8g", 0.215, 0.7928, 0.25]], "relaxed_in": "r²SCAN", "starting_structure": "a calculated one from the Materials Project", "slab": {"atoms": 16, "thickness_A": 10.7, "surface_cell": {"a": 6.66, "b": 6.66, "gamma": 101.9}}}, "values": {"mean_surface_energy_J_per_m2": 0.86, "work_function_eV": [3.49, 3.61], "mean_tensile_surface_stress_averaged_over_directions_N_per_m": 1.2, "outer_atoms_move_out_from_slab_middle_A": [{"Tl": -0.04}, {"Pr": 0.03, "Tl": {"least": 0.09, "greatest": 0.51}}]}, "ground_state": {"method": "r²SCAN", "program": "our DFT code", "energy_above_hull_meV_per_atom": 0, "magnetic_order_without_4f_moments": "none"}, "notes_on_the_results": {"notes": ["Another cut of this face gives 0.96 J/m², as the mean of its two sides."]}, "run_times": {"this_property": ["The learned potential PET-OMat, first guess at the structure, which DFT may not use (16 atoms): 8 s on 4 vCPUs (Intel Xeon).", "The learned potential PET-OMat, screening and relaxations of candidate slabs, 3 runs (at most 112 atoms): from 39 s (1 face) to 5.6 min (13 faces) on 16 vCPUs (AMD EPYC), summing to 7.3 min.", "Our DFT code, r²SCAN relaxation in a fixed cell, 6 runs (cell with vacuum): from 26 s (16 atoms, 36 k-points, 5 steps) to 1.9 min (32 atoms, 18 k-points, 9 steps) on 16 vCPUs (AMD EPYC), summing to 8.1 min.", "Our DFT code, r²SCAN single point, 10 runs: from 24 s (16 atoms, 567 k-points) to 81 s (32 atoms, 45 k-points, cell with vacuum) on 16 vCPUs (AMD EPYC), summing to 8.9 min.", "Together these used 6.5 vCPU-hours.", "These runs were for 6 cuts of its faces together."]}}